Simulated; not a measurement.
{"formula": "C26H24Cl6Ga2P2", "space_group": "P-1", "property": "band gap", "method": {"name": "HSE06, without phonons or spin–orbit coupling, but for the values that name the coupling", "program": "dft", "known_error": "In our tests on crystals of molecules or rare-gas atoms, HSE06's gap was 2 to 4.6 eV narrower than our G₀W₀'s and 3.8 narrower than one measured band gap, though 0.3 above one edge of absorption."}, "notes": ["HSE06's band edges were sought on its k-mesh, at points where the ground state's bands lie at or near their edges, and where its own levels pointed to a narrower gap. So a place that symmetry doesn't fix is usually taken from those bands, and is only rough.", "Coordinates of k are in the reciprocal axes of the conventional cell."], "values": {"band_gap_eV": 4.84, "gap_type": "indirect", "valence_top_at": "near k = (0.27, −0.17, 0.03)", "conduction_bottom_at": "zone-boundary point k = (0.5, 0.5, 0.5)", "least_direct_gap_eV": 4.88, "least_direct_gap_at": "near k = (0.26, −0.18, 0.11)", "band_gap_with_spin_orbit_eV": 4.84}, "structure": {"cell": {"a": 8.06, "b": 9.385, "c": 11.635, "alpha": 66.89, "beta": 77.57, "gamma": 65.87}, "sites": [["Ga", "2i", 0.1767, 0.2888, 0.2765], ["C", "2i", 0.0991, 0.1309, 0.8083], ["C", "2i", 0.1452, 0.0854, 0.9295], ["C", "2i", 0.2076, 0.0388, 0.7328], ["C", "2i", 0.2991, 0.9474, 0.9761], ["C", "2i", 0.3378, 0.4033, 0.8111], ["C", "2i", 0.351, 0.5544, 0.7913], ["C", "2i", 0.3642, 0.9017, 0.7786], ["C", "2i", 0.4012, 0.4971, 0.3656], ["C", "2i", 0.4163, 0.6472, 0.3454], ["C", "2i", 0.4097, 0.8558, 0.9011], ["C", "2i", 0.4536, 0.3029, 0.7431], ["C", "2i", 0.4768, 0.9225, 0.5174], ["C", "2i", 0.4816, 0.604, 0.7027], ["P", "2i", 0.4821, 0.21, 0.3199], ["H", "2i", -0.0212, 0.2382, 0.7722], ["H", "2i", 0.0608, 0.1572, 0.9883], ["H", "2i", 0.1686, 0.0754, 0.639], ["H", "2i", 0.236, 0.3651, 0.8797], ["H", "2i", 0.261, 0.6322, 0.8447], ["H", "2i", 0.2973, 0.4605, 0.4333], ["H", "2i", 0.3244, 0.7257, 0.3978], ["H", "2i", 0.3334, 0.9119, 0.0709], ["H", "2i", 0.3349, 0.9536, 0.502], ["H", "2i", 0.4437, 0.1842, 0.7604], ["H", "2i", 0.4381, 0.1547, 0.5389], ["H", "2i", 0.4694, 0.2507, 0.0625], ["Cl", "2i", 0.0034, 0.3479, 0.4355], ["Cl", "2i", 0.146, 0.5016, 0.1044], ["Cl", "2i", 0.1415, 0.085, 0.2521]], "relaxed_in": "r²SCAN+rVV10", "starting_structure": "a measured one from the Crystallography Open Database"}, "ground_state": {"method": "r²SCAN+rVV10", "program": "dft", "energy_above_hull_meV_per_atom": 112, "band_gap_eV": 4.09, "magnetic_order": "none"}, "notes_on_the_results": {"notes": ["Spin–orbit coupling doesn't change the gap in r²SCAN on this structure, and so is taken not to change HSE06's."]}, "run_times": {"this_property": ["HSE06 single point with band energies (60 atoms, 8 k-points, bands at 7 k-points): 42 s on 32 vCPUs (Intel Xeon).", "r²SCAN single point, 2 runs (60 atoms): 8 s (18 k-points) and 26 s (60 k-points) on 16 vCPUs (AMD EPYC).", "r²SCAN single point with band energies, 3 runs (60 atoms, 18 k-points): from 21 s (bands at 45 k-points) to 30 s (bands at 96 k-points) on 16 vCPUs (AMD EPYC), summing to 76 s.", "r²SCAN+SOC single point with band energies (60 atoms, 18 k-points, with a search for the band edges over many further k-points): 49 s on 16 vCPUs (Intel Xeon).", "Together these used 65 vCPU-minutes.", "Of these, the runs added for a study of the band edges with spin–orbit coupling (methods run: r²SCAN, r²SCAN+SOC) used 42 vCPU-minutes.", "A calculation may also rest on runs that weren't added for it."]}}